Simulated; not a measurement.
{"formula": "Hg3BeTe4", "space_group": "I-42m", "property": "infrared spectrum", "method": {"name": "r²SCAN+rVV10, from the harmonic vibrations at Γ and the Born charges, with the response to a field in r²SCAN", "program": "dft", "known_error": "In our tests of r²SCAN on 200 measured infrared and Raman lines of 41 crystals, half of the frequencies were within 1.6% and nine in ten within 7%, soft ones worst, but no intensity was compared with a measurement."}, "notes": ["By symmetry, the optical modes are 2A1 + 2B1, seen in Raman spectra alone; 4B2 + 6E, seen in both Raman and infrared spectra; and A2, seen in neither.", "Only a few kinds of bond are examined in naming a mode's motion, so it may also stretch others.", "The lines are at their harmonic, transverse frequencies. Stability away from Γ wasn't calculated. Intensities are areas, averaged over directions and for a mole of the formula as it's written. A relative one has the largest as 100, and is null where symmetry forbids the line. Brackets give the direction of the field that is absorbed. Only the main shares of the kinetic energy are given.", "The remaining notes are on the crystal's structure and ground state.", "The ground state's two gaps alone don't show whether spin–orbit coupling has inverted the bands.", "With spin–orbit coupling a gap in r²SCAN+rVV10 is usually too narrow, unless the bands are inverted, so it needn't be nearer the real one than the gap without."], "caution": "Some of these results are doubtful; see the notes after them.", "structure": {"cell": {"a": 6.3, "c": 12.514}, "sites": [["Hg", "2a", 0, 0, 0], ["Hg", "4d", 0, 0.5, 0.25], ["Be", "2b", 0, 0, 0.5], ["Te", "8i", 0.2239, 0.2239, 0.3861]], "relaxed_in": "r²SCAN+rVV10", "starting_structure": "a calculated one from the Alexandria database"}, "values": {"infrared_active_lines": 10, "strongest_line_cm-1": 408, "its_intensity_km_per_mol": 606, "total_intensity_km_per_mol": 1618, "highest_polar_longitudinal_frequency_cm-1": 428, "lines": [{"frequency_cm-1": 19, "symmetry": "E (⊥ c)", "relative_intensity": 0, "raman_active": true, "kinetic_energy": "Hg 75%, Te 24%"}, {"frequency_cm-1": 29, "symmetry": "B1", "relative_intensity": null, "raman_active": true, "kinetic_energy": "Hg 81%, Te 19%"}, {"frequency_cm-1": 40, "symmetry": "B2 (∥ c)", "relative_intensity": 4, "raman_active": true, "kinetic_energy": "Hg 73%, Te 25%"}, {"frequency_cm-1": 44, "symmetry": "E (⊥ c)", "relative_intensity": 8, "raman_active": true, "kinetic_energy": "Hg 71%, Te 27%"}, {"frequency_cm-1": 100, "symmetry": "E (⊥ c)", "relative_intensity": 62, "raman_active": true, "kinetic_energy": "Hg 57%, Te 42%", "motion": "stretches Hg–Te"}, {"frequency_cm-1": 108, "symmetry": "B2 (∥ c)", "relative_intensity": 35, "raman_active": true, "kinetic_energy": "Hg 58%, Te 41%", "motion": "stretches Hg–Te"}, {"frequency_cm-1": 125, "symmetry": "A1", "relative_intensity": null, "raman_active": true, "kinetic_energy": "Te 100%", "motion": "bends BeTe₄ groups"}, {"frequency_cm-1": 126, "symmetry": "A2", "relative_intensity": null, "raman_active": false, "kinetic_energy": "Te 100%", "motion": "turns BeTe₄ groups"}, {"frequency_cm-1": 129, "symmetry": "B2 (∥ c)", "relative_intensity": 3, "raman_active": true, "kinetic_energy": "Te 85%", "motion": "bends BeTe₄ groups"}, {"frequency_cm-1": 133, "symmetry": "E (⊥ c)", "relative_intensity": 2, "raman_active": true, "kinetic_energy": "Te 77%, Hg 23%", "motion": "turns BeTe₄ groups"}, {"frequency_cm-1": 135, "symmetry": "E (⊥ c)", "relative_intensity": 13, "raman_active": true, "kinetic_energy": "Te 80%, Hg 19%", "motion": "bends BeTe₄ groups"}, {"frequency_cm-1": 139, "symmetry": "A1", "relative_intensity": null, "raman_active": true, "kinetic_energy": "Te 100%", "motion": "stretches Be–Te symmetrically"}, {"frequency_cm-1": 156, "symmetry": "B1", "relative_intensity": null, "raman_active": true, "kinetic_energy": "Te 81%, Hg 19%", "motion": "bends BeTe₄ groups"}, {"frequency_cm-1": 408, "symmetry": "E (⊥ c)", "relative_intensity": 100, "raman_active": true, "kinetic_energy": "Be 96%", "motion": "stretches Be–Te antisymmetrically"}, {"frequency_cm-1": 423, "symmetry": "B2 (∥ c)", "relative_intensity": 40, "raman_active": true, "kinetic_energy": "Be 96%", "motion": "stretches Be–Te antisymmetrically"}]}, "ground_state": {"method": "r²SCAN+rVV10", "program": "dft", "energy_above_hull_meV_per_atom": 14, "magnetic_order": "none"}, "notes_on_the_results": {"notes": ["The Born charges, as means over directions and each element's atoms, are 2.87 for Hg, 1.44 for Be and −2.51 for Te.", "The lowest vibration at Γ, at 19 cm⁻¹, is too near zero to tell whether the crystal would distort.", "Spin–orbit coupling more than halves the gap in r²SCAN+rVV10, so these values, which leave it out, may be far off.", "The remaining notes are on the crystal's structure and ground state.", "In r²SCAN+rVV10, a gap as narrow as this crystal's is often half the real one, or less."]}, "run_times": {"this_property": ["r²SCAN+rVV10 finite-difference Γ-point phonons with their ground state (8 atoms, 147 k-points): 62 s on 16 vCPUs (AMD EPYC).", "r²SCAN DFPT permittivity and Born charges with their ground state (8 atoms, 147 k-points, further k-points of its own for the field's response): 54 s on 16 vCPUs (AMD EPYC).", "Together these used 31 vCPU-minutes."]}}